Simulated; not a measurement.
{"title": "Selective deposition: binding and first reactions of PhPO₃H₂ [phenylphosphonic acid] on bare Ru(0001)", "notation": "A star marks what is bound to the surface.", "series": [{"series": "Selective deposition: PhPO₃H₂ [phenylphosphonic acid] on each surface", "what_changes": "the surface"}, {"series": "Selective deposition: each inhibitor on bare Ru(0001)", "what_changes": "the inhibitor"}], "method": {"slab": "The slab was cut from the bulk crystal, with 4 atomic layers. The lowest 2 are held at the bulk's places. For this record DFT relaxed all but the 32 held atoms of the slab's 64 (Ru₆₄), in a periodic cell of 10.79 by 10.79 Å at 120° (1.01 nm²) that is 27.5 Å high.", "dft": "Plane-wave PAW DFT, with a cutoff of 540 eV (around which the plane waves fade out), a 3×3 mesh of k-points shifted from Γ by 0.5 and 0.5 of a step, Gaussian smearing of 0.2 eV and a dipole correction. Each gas is one molecule in a box, at the same cutoff. Structures were converged on r²SCAN+rVV10's own forces, to 0.03 eV/Å unless a doubt says otherwise, by our optimiser, in which a learned potential only chooses the next point. Each energy is then a single point with a search for lower electronic states, magnetic ones included. The values in optB88-vdW, rev-vdW-DF2 and RPBE are such single points on r²SCAN+rVV10's structures, and not those methods' own minima or saddles. RPBE has no dispersion term, so can put a state that dispersion binds, as it does a large adsorbed molecule, far too high.", "search_for_poses": "Poses of the whole molecule were proposed by the learned potential PET-MAD-S 1.6.0 and another learned potential, from 240 starts and by brief heating. DFT relaxed 6 of the lowest. The bound state is the lowest that stayed whole, of those and of the reactions' own starts, and a lower one may exist.", "search_for_reactions": "The sorts of reaction were chosen by rule, from the molecule's groups and the face's sites. Each was searched with the potential PET-MAD (PET-MAD-S 1.6, learned from r²SCAN without spin), with D3(BJ) added, from many docked starts at a few sites of each kind and from the lowest poses, by climbing from half-made bonds and by driving them. DFT followed the likeliest paths of the likeliest sorts, going by their tops and by how firmly their products are held. A product is its own path's, and a lower one may lie at another site. A saddle has a negative curvature in DFT, and was followed down on both sides. No barrier was searched for between the gas, the bound state and a path's own start. A lower path, or another reaction altogether, may exist.", "warnings": "The optimiser's points go through the program's interface for dynamics, which can warn of a trajectory's energy whenever the search jumps to an unrelated structure. A real change of electronic state at a given structure shows against its single point, and is then listed as a doubt.", "states": "All of these are r²SCAN+rVV10's, unless a key names another method. An atom's number is its place in the cell, and a bonded neighbour is any atom within about 1.3 times the sum of the covalent radii, which at a saddle can be a mere contact. Energies count from the surface before the step, with any arriving gas far away. An imaginary wavenumber is from DFT's curvature along a direction that the optimiser's model gave, so its size is a lower limit. Where a molecule has no bound empty level, its LUMO is a state of its box. A d band's centre is taken from 10 eV below the Fermi level to 5 eV above. The dipole is the whole cell's, and is positive where its positive end is on top. Lists of vibrations hold the other atoms still, and so can give a smaller imaginary one. Positions are those of the molecule and the atoms that hold it, with the vacuum along +z."}, "known_errors": ["This method's transition states missed our check against measurements: r²SCAN+rVV10 put 18 of 19, mostly of small molecules on silicon and metals, lower against the gas than experiments do, and was off by 0.38 eV on average (76% of their mean size, or 3.7 decades in a rate at 250 °C), and rev-vdW-DF2 by 0.30 eV (59%). A second check judged r²SCAN+rVV10's mean errors by pass marks that we fixed beforehand. Its measurements are mostly of small molecules, and its desorptions mostly of weakly bound ones, near 200 K. The 55 free-energy barriers to desorption from metals were 22% off, mostly too high, which passes, but is no better than guessing one value for all (rev-vdW-DF2 was 30% off, mostly too low, and misses). Without Au and Ag r²SCAN+rVV10's error is 32%, which would miss. The 31 on bare oxides and graphite were 18% off, which passes (rev-vdW-DF2 was 29% off, and misses). The 20 prefactors of desorption were 1.5 decades off, mostly too high, which only just passes, but is no better than guessing one value for all. The 16 free-energy barriers to a first reaction on metals were 26% off, mostly too low, which misses (rev-vdW-DF2 was 26% off, mostly too low, and misses). The 14 free-energy barriers to a layer's decomposition on metals were 51% off, mostly too high, which misses, and is no better than guessing one value for all (rev-vdW-DF2 was 50% off, and misses). The worst was four times too high, in a perfect layer that left its fragments no free site, and 3 more layers gave no value. The 10 chances that a precursor reacts at a collision were 4.2 decades off, too high in 8, which misses, and is no better than guessing one value for all (rev-vdW-DF2 was 4.0 decades off, too high in 8, and misses). About half of those references are our estimates from the dose that saturates a face, whereas the calculation is for its best site. The 12 chances that H₂ or CH₄ reacts at a collision with a metal were 1.6 decades off, too high in 12, which passes (rev-vdW-DF2 was 1.0 decades off, too high in 10, and passes). The 43 full layers' densities were 27% off, which misses. On metals the outcome was right for 42 of 43 molecules that react on heating, and 18 of 27 that leave whole, which misses. Another 5 of its slowest cases hadn't ended. No rate was checked for a precursor of Mo, Ru or Hf, on a native oxide, or for any precursor on a layer.", "In r²SCAN+rVV10, 39 bound states moved by 0.02 eV on average (1% of the binding), and by 0.2 eV at most. The tops of 34 fastest reactions moved by 0.11 eV (11% of the barrier): four were lower by 0.1 to 0.5 eV, and three were higher, the worst by 0.8 and 1.2 eV. Once a slower reaction's top fell by 0.5 eV, which made it the fastest. Both searches share their potentials and their rules for sites, so they can miss the same path.", "Outside the rates, energies are electronic ones, extrapolated to no smearing, with no zero-point, thermal or entropy terms and no spin–orbit coupling. They hold for this slab and coverage, and the slab's size wasn't varied for this case.", "The face is one ideal slab, without steps, defects or impurities other than any that its description names, and it carries one such molecule in each cell.", "These are calculated steps on ideal slabs, and no forecast of whether or where a film grows, even where the methods agree. A rule that we built on such steps called 22 of 50 published cases of selective deposition rightly (44%), where always saying “no selectivity” gets 25."], "binding": {"value": {"quantity": "adsorption energy, which is negative where it binds. With its sign turned it's the barrier to desorption, if none lies in the way of adsorption", "eV": {"r²SCAN+rVV10": -3.85, "optB88-vdW": -3.03, "rev-vdW-DF2": -3.3, "RPBE": -0.8}, "agreement": "The slab's 3 methods with dispersion agree on the sign, and span 0.82 eV, or 21% of r²SCAN+rVV10's value. RPBE, without dispersion, has the same sign as r²SCAN+rVV10."}, "relaxed_poses_above_the_lowest_in_r²SCAN+rVV10_eV": "0.00, 0.00, 0.00, 0.07, 0.11, 0.11. These are the relaxations' own energies, before any search for a lower magnetic state.", "held_by": "5 bonds between its C and the face's Ru and 1 bond between its O and the face's Ru", "shortest_distances_Å": {"its C to the face's Ru": 2.13, "its O to the face's Ru": 2.17}, "its_most_stretched_bond": "C–C, by 5%", "states": {"the surface alone": {"bonded_neighbours_Å": {"Ru50": "9 Ru at 2.57 to 2.70", "Ru62": "9 Ru at 2.57 to 2.70"}, "bader_charges_e": {"Ru50": -0.06, "Ru62": -0.06}, "work_function_eV": 5.15, "d_band_centres_from_the_fermi_level_eV": {"Ru50": -1.65, "Ru62": -1.65}, "dipole_e_Å": 0.02}, "the free molecule": {"bonded_neighbours_Å": {"P66": "O65 1.47, O67 1.59, O68 1.61, C69 1.78", "C69": "C74 1.39, C70 1.40, P66 1.78", "C73": "H80 1.08, C74 1.39, C72 1.39"}, "bader_charges_e": {"P66": 3.65, "C69": -0.71, "C73": -0.01}, "homo_lumo_gap_eV": {"r²SCAN+rVV10": 5.07}}, "the bound molecule": {"bonded_neighbours_Å": {"Ru50": "C69 2.13, C70 2.52, 9 Ru at 2.59 to 2.77", "Ru62": "C73 2.14, C74 2.43, 9 Ru at 2.60 to 2.77", "P66": "O65 1.50, O67 1.58, O68 1.59, C69 1.77", "C69": "C70 1.45, C74 1.46, P66 1.77, Ru50 2.13", "C73": "H80 1.08, C74 1.43, C72 1.44, Ru62 2.14"}, "bader_charges_e": {"Ru50": 0.11, "Ru62": 0.11, "P66": 3.65, "C69": -0.85, "C73": -0.1, "sum over the atoms from the gas": -0.63}, "work_function_eV": 3.83, "dipole_e_Å": 0.74}}, "vibrations": {"method": "r²SCAN+rVV10, harmonic, with imaginary wavenumbers written as negative", "moving_atoms": "C6H7O3P", "zero_point_energy_less_the_reactants_eV": -0.11, "wavenumbers_per_cm": [3785, 3150, 3149, 3146, 3065, 3049, 3017, 1433, 1420, 1393, 1362, 1324, 1243, 1133, 1125, 1118, 1075, 1014, 997, 994, 974, 931, 913, 877, 868, 861, 847, 768, 760, 686, 644, 565, 554, 516, 503, 482, 458, 369, 321, 321, 276, 273, 250, 208, 200, 164, 139, 98, 77, 60, 55]}, "positions_Å": "Ru49 1.36 0.76 12.34; Ru50 0.04 3.11 12.33; Ru51 -1.35 5.49 12.35; Ru62 -2.73 3.09 12.36; O65 1.27 0.77 14.51; P66 1.08 2.10 15.18; O67 2.39 2.95 15.37; O68 0.58 1.90 16.67; C69 -0.20 3.08 14.44; C70 -0.15 4.53 14.41; C71 -1.35 5.31 14.50; C72 -2.62 4.65 14.43; C73 -2.71 3.21 14.49; C74 -1.51 2.44 14.35; H75 3.03 2.92 14.61; H76 1.10 1.25 17.15; H77 0.79 5.01 14.70; H78 -1.29 6.31 14.92; H79 -3.51 5.22 14.70; H80 -3.61 2.75 14.90; H81 -1.57 1.38 14.64"}, "reactions": [{"sort": "scission of its O–H bond", "equation": "PhPO₃H₂ → C₆H₆O₃P* + H*, by O–H scission", "reacting_bonds": {"where_the_path's_search_began": "with the molecule's H brought to a Ru atom bonded to nine Ru, and its O to a Ru atom bonded to nine Ru", "bonds_to_break": ["O67–H75"], "pairs_that_the_search_drew_together": ["H75–Ru51", "O67–Ru56"]}, "outcome": "One saddle was found on the path.", "values": [{"quantity": "barrier, from the bound molecule to the highest saddle", "eV": {"r²SCAN+rVV10": 0.22, "optB88-vdW": 0.29, "rev-vdW-DF2": 0.23, "RPBE": 0.39}, "agreement": "The slab's 3 methods with dispersion span 0.07 eV, or 32% of r²SCAN+rVV10's value."}, {"quantity": "energy of the highest saddle, from the reactants apart", "eV": {"r²SCAN+rVV10": -3.63, "optB88-vdW": -2.75, "rev-vdW-DF2": -3.07, "RPBE": -0.4}, "agreement": "The slab's 3 methods with dispersion agree on the sign, and span 0.88 eV, or 24% of r²SCAN+rVV10's value. RPBE, without dispersion, has the same sign as r²SCAN+rVV10."}, {"quantity": "reaction energy with all the products on the surface, from the reactants apart", "eV": {"r²SCAN+rVV10": -5.06, "optB88-vdW": -4.09, "rev-vdW-DF2": -4.38, "RPBE": -1.67}, "agreement": "The slab's 3 methods with dispersion agree on the sign, and span 0.97 eV, or 19% of r²SCAN+rVV10's value. RPBE, without dispersion, has the same sign as r²SCAN+rVV10."}], "states": [{"state": "the path's start", "is": "a minimum", "energy_eV": -3.85, "lengths_Å": {"O67–H75": 0.99, "H75–Ru51": 3.29, "O67–Ru56": 3.12}, "bonded_neighbours_Å": {"Ru51": "9 Ru at 2.54 to 2.72", "Ru56": "9 Ru at 2.52 to 2.74", "O67": "H75 0.99, P66 1.58", "H75": "O67 0.99"}, "bader_charges_e": {"Ru51": -0.07, "Ru56": -0.12, "O67": -1.43, "H75": 0.58, "sum over the atoms from the gas": -0.62}, "work_function_eV": 3.83, "dipole_e_Å": 0.74, "other_bonds_since_the_reactants": "Ru53–O65, Ru57–C69, Ru57–C70, Ru61–C71, Ru62–C73 and Ru62–C74 formed"}, {"state": "the saddle", "is": "a saddle", "energy_eV": -3.63, "lengths_Å": {"O67–H75": 1.23, "H75–Ru51": 2.61, "O67–Ru56": 2.35}, "imaginary_wavenumber_per_cm": 1217, "bonded_neighbours_Å": {"Ru51": "9 Ru at 2.56 to 2.73", "Ru56": "H75 1.95, O67 2.35, 9 Ru at 2.55 to 2.78", "O67": "H75 1.23, P66 1.57, Ru56 2.35", "H75": "O67 1.23, Ru56 1.95"}, "bader_charges_e": {"Ru51": -0.04, "Ru56": 0.06, "O67": -1.4, "H75": 0.29, "sum over the atoms from the gas": -0.86}, "work_function_eV": 3.85, "dipole_e_Å": 0.72, "other_bonds_since_the_reactants": "Ru53–O65, Ru57–C69, Ru57–C74, Ru61–C71, Ru61–C72, Ru62–C73 and Ru62–C74 formed"}, {"state": "the path's end", "is": "a minimum", "energy_eV": -5.06, "lengths_Å": {"O67–H75": 3.32, "H75–Ru51": 1.9, "O67–Ru56": 2.12}, "bonded_neighbours_Å": {"Ru51": "H75 1.90, 9 Ru at 2.57 to 2.72", "Ru56": "O67 2.12, 9 Ru at 2.58 to 2.74", "O67": "P66 1.52, Ru56 2.12", "H75": "Ru52 1.89, Ru63 1.90, Ru51 1.90"}, "bader_charges_e": {"Ru51": 0.05, "Ru56": 0.21, "O67": -1.46, "H75": -0.29, "sum over the atoms from the gas": -1.4}, "work_function_eV": 4.07, "dipole_e_Å": 0.59, "other_bonds_since_the_reactants": "Ru52–H75, Ru53–O65, Ru57–C69, Ru61–C70, Ru61–C71, Ru62–C73 and Ru63–H75 formed"}], "vibrations_at_its_top": {"method": "r²SCAN+rVV10, harmonic, with imaginary wavenumbers written as negative", "moving_atoms": "C6H7O3P", "zero_point_energy_less_the_reactants_eV": -0.27, "wavenumbers_per_cm": [3786, 3152, 3149, 3082, 3018, 3017, 1431, 1425, 1390, 1362, 1326, 1237, 1130, 1120, 1112, 1100, 1075, 1003, 991, 976, 955, 913, 878, 870, 858, 844, 762, 758, 713, 673, 649, 563, 557, 517, 496, 489, 418, 354, 316, 285, 267, 255, 224, 206, 172, 167, 131, 88, 81, 75, -1221]}, "positions_Å": {"the saddle": "Ru51 -1.36 5.47 12.30; Ru53 -1.39 10.15 12.33; Ru56 0.01 7.75 12.30; Ru57 1.32 10.10 12.31; Ru61 4.07 10.10 12.36; Ru62 -2.70 3.15 12.34; O65 -1.34 10.19 14.48; P66 -0.15 9.41 14.98; O67 -0.21 7.89 14.63; O68 -0.07 9.49 16.57; C69 1.37 10.13 14.43; C70 2.62 9.39 14.37; C71 3.88 10.08 14.51; C72 3.90 11.51 14.46; C73 2.69 12.28 14.48; C74 1.43 11.58 14.35; H75 -1.11 7.53 13.88; H76 -0.88 9.20 17.01; H77 2.59 8.33 14.64; H78 4.73 9.54 14.92; H79 4.83 12.01 14.76; H80 2.70 13.27 14.91; H81 0.53 12.14 14.62", "the path's end": "Ru51 -1.34 5.45 12.30; Ru52 -2.73 7.79 12.31; Ru53 -1.38 10.13 12.33; Ru56 0.00 7.76 12.32; Ru57 1.33 10.12 12.29; Ru61 4.08 10.10 12.36; Ru62 -2.70 3.14 12.34; Ru63 -4.06 5.48 12.32; O65 -1.29 10.08 14.45; P66 -0.06 9.29 14.90; O67 0.02 7.85 14.44; O68 -0.02 9.32 16.50; C69 1.42 10.15 14.42; C70 2.69 9.44 14.37; C71 3.93 10.15 14.50; C72 3.91 11.58 14.46; C73 2.68 12.32 14.49; C74 1.45 11.60 14.37; H75 -2.69 6.24 13.40; H76 -0.84 8.99 16.89; H77 2.68 8.38 14.63; H78 4.79 9.64 14.92; H79 4.83 12.11 14.74; H80 2.67 13.32 14.90; H81 0.52 12.12 14.63"}}, {"sort": "scission of one of its C–H bonds", "equation": "PhPO₃H₂ → C₆H₆O₃P* + H*, by C–H scission", "reacting_bonds": {"where_the_path's_search_began": "at a C bonded to two C and one H, with the molecule's H brought to a Ru atom bonded to nine Ru, and its C to a Ru atom bonded to nine Ru", "bonds_to_break": ["C70–H77"], "pairs_that_the_search_drew_together": ["H77–Ru51", "C70–Ru56"]}, "outcome": "One saddle was found on the path.", "values": [{"quantity": "barrier, from the bound molecule to the highest saddle", "eV": {"r²SCAN+rVV10": 0.82, "optB88-vdW": 0.86, "rev-vdW-DF2": 0.8, "RPBE": 0.84}, "agreement": "The slab's 3 methods with dispersion span 0.06 eV, or 7% of r²SCAN+rVV10's value."}, {"quantity": "energy of the highest saddle, from the reactants apart", "eV": {"r²SCAN+rVV10": -3.03, "optB88-vdW": -2.18, "rev-vdW-DF2": -2.5, "RPBE": 0.04}, "agreement": "The slab's 3 methods with dispersion agree on the sign, and span 0.85 eV, or 28% of r²SCAN+rVV10's value. RPBE, without dispersion, has the opposite sign to r²SCAN+rVV10."}, {"quantity": "reaction energy with all the products on the surface, from the reactants apart", "eV": {"r²SCAN+rVV10": -3.66, "optB88-vdW": -2.75, "rev-vdW-DF2": -3.08, "RPBE": -0.54}, "agreement": "The slab's 3 methods with dispersion agree on the sign, and span 0.91 eV, or 25% of r²SCAN+rVV10's value. RPBE, without dispersion, has the same sign as r²SCAN+rVV10."}], "states": [{"state": "the saddle", "is": "a saddle", "energy_eV": -3.03, "lengths_Å": {"C70–H77": 1.63, "H77–Ru51": 3.11, "C70–Ru56": 2.07}, "imaginary_wavenumber_per_cm": 892, "bonded_neighbours_Å": {"Ru51": "9 Ru at 2.56 to 2.72", "Ru56": "H77 1.67, C70 2.07, 9 Ru at 2.65 to 2.80", "C70": "C71 1.45, C69 1.49, Ru56 2.07, Ru57 2.25, Ru60 2.49", "H77": "Ru56 1.67"}, "bader_charges_e": {"Ru51": -0.03, "Ru56": 0.1, "C70": -0.24, "H77": -0.05, "sum over the atoms from the gas": -0.77}, "work_function_eV": 4.02, "dipole_e_Å": 0.63, "other_bonds_since_the_reactants": "Ru55–O65, Ru57–C70, Ru57–C71, Ru57–C72, Ru60–C69, Ru60–C70, Ru61–C73 and Ru61–C74 formed"}, {"state": "the path's end", "is": "a minimum", "energy_eV": -3.66, "lengths_Å": {"C70–H77": 2.98, "H77–Ru51": 1.93, "C70–Ru56": 2.07}, "bonded_neighbours_Å": {"Ru51": "H77 1.93, 9 Ru at 2.57 to 2.73", "Ru56": "H77 1.82, C70 2.07, 9 Ru at 2.66 to 2.76", "C70": "C71 1.45, C69 1.49, Ru56 2.07, Ru57 2.26, Ru60 2.47", "H77": "Ru56 1.82, Ru51 1.93, Ru52 1.93"}, "bader_charges_e": {"Ru51": 0.03, "Ru56": 0.22, "C70": -0.29, "H77": -0.28, "sum over the atoms from the gas": -1.08}, "work_function_eV": 4.24, "dipole_e_Å": 0.51, "other_bonds_since_the_reactants": "Ru52–H77, Ru55–O65, Ru56–H77, Ru57–C70, Ru57–C71, Ru57–C72, Ru60–C69, Ru60–C70 and 2 more formed"}]}], "rates": {"about": "Rates are by transition-state theory, from each named method's energies on r²SCAN+rVV10's structures, with a value for each temperature. The spread is the range of the methods' logarithms. rev-vdW-DF2 and optB88-vdW are close kin, so their agreement shows little. Gases are ideal, with their translation, rigid rotation, symmetry number and spin. Calculated vibrations are r²SCAN+rVV10's harmonic ones, of the whole molecule and of the surface's light atoms that it engages. A small imaginary one counts as real, and any under 50 cm⁻¹ is raised to that. Estimated vibrations come from a rule of ours, which turns a gas's rigid motions into soft vibrations and is fitted to calculated ones, so their prefactors are only typical ones. On 919 calculated states, most of them outside that fit, it misses the free energy's thermal part by 12% on average (about 13-fold in a rate at 280 °C), and by far more with bulky ligands, so it's shifted to match a like calculated state where there is one. Every site is taken to cover 0.2 nm², to match the calculated one, to ignore its neighbours and to trap each molecule that strikes it while it's empty. Desorption follows from that by detailed balance. “At once” marks a constant over kT/h, about 10¹³ s⁻¹, where this theory fails and no spread is given. A reaction's rate is how fast an unreacted site is converted for good, if that were its only reaction. A product can fall back until its by-product leaves, or until a further step uses it up, which is assumed to take a second. Only the time that a site spends unreacted is counted, so a rate can exceed that step's. An H atom that splits off an arriving molecule on a metal is assumed not to return. The rate includes the wait for a molecule, so it can't exceed the collisions, and methods that all reach that limit may still differ on the barrier. Tunnelling, other conformers and a weakly bound molecule's free gliding are left out, so the spread isn't the whole error. These are single steps on an ideal face, and not rates of growth.", "celsius": [150, 250, 350, 450], "gas_pressure_Pa": 10, "log10_collisions_with_a_site_per_second": [4.3, 4.3, 4.2, 4.2], "the_whole_molecule": {"vibrations": "calculated", "entropy_of_adsorption_J_per_mol_K_at_250_C_and_1_bar": -219, "desorption": {"log10_prefactor_per_second_at_250_C": 19.5, "arrhenius_activation_energy_eV_at_250_C": {"r²SCAN+rVV10": 3.89, "rev-vdW-DF2": 3.34, "optB88-vdW": 3.08}, "log10_rate_constant_per_second": {"r²SCAN+rVV10": [-26.9, -18.0, -12.0, -7.7], "rev-vdW-DF2": [-20.4, -12.7, -7.6, -3.9], "optB88-vdW": [-17.2, -10.2, -5.4, -2.0], "spread": [9.7, 7.8, 6.6, 5.7]}}, "log10_share_of_sites_taken_if_it_did_not_react": {"r²SCAN+rVV10": [0.0, 0.0, 0.0, 0.0], "rev-vdW-DF2": [0.0, 0.0, 0.0, 0.0], "optB88-vdW": [0.0, 0.0, 0.0, 0.0], "spread": [0.0, 0.0, 0.0, 0.0]}}, "reactions": [{"equation": "PhPO₃H₂ → C₆H₆O₃P* + H*, by O–H scission", "vibrations": "calculated", "over_its_transition_state_from_the_bound_molecule": {"log10_prefactor_per_second_at_250_C": 12.6, "arrhenius_activation_energy_eV_at_250_C": {"r²SCAN+rVV10": 0.08, "rev-vdW-DF2": 0.1, "optB88-vdW": 0.15}, "log10_rate_constant_per_second": {"r²SCAN+rVV10": [11.7, 11.8, 12.0, 12.1], "rev-vdW-DF2": [11.5, 11.7, 11.8, 12.0], "optB88-vdW": [10.8, 11.2, 11.4, 11.6], "spread": [0.9, 0.6, 0.6, 0.5]}}, "log10_reverse_rate_constant_per_second": {"r²SCAN+rVV10": [-3.5, -0.3, 1.9, 3.5], "rev-vdW-DF2": [-2.1, 0.9, 2.9, 4.3], "optB88-vdW": [-2.4, 0.6, 2.6, 4.1], "spread": [1.4, 1.2, 1.0, 0.8]}, "log10_chance_that_a_colliding_molecule_reacts_before_it_leaves": {"r²SCAN+rVV10": [0.0, 0.0, 0.0, 0.0], "rev-vdW-DF2": [0.0, 0.0, 0.0, 0.0], "optB88-vdW": [0.0, 0.0, 0.0, 0.0], "spread": [0.0, 0.0, 0.0, 0.0]}, "log10_rate_per_site_per_second_if_it_were_the_only_reaction": {"r²SCAN+rVV10": [4.3, 4.3, 4.2, 4.2], "rev-vdW-DF2": [4.3, 4.3, 4.2, 4.2], "optB88-vdW": [4.3, 4.3, 4.2, 4.2], "spread": [0.0, 0.0, 0.0, 0.0]}}, {"equation": "PhPO₃H₂ → C₆H₆O₃P* + H*, by C–H scission", "note": "By r²SCAN+rVV10 at 150 °C its H could return within a second, so its rate holds only if that H is carried off.", "vibrations": "calculated and estimated", "over_its_transition_state_from_the_bound_molecule": {"log10_prefactor_per_second_at_250_C": 12.6, "log10_rate_constant_per_second": {"r²SCAN+rVV10": [4.5, 6.1, 7.1, 7.9], "rev-vdW-DF2": [4.7, 6.2, 7.3, 8.0], "optB88-vdW": [4.0, 5.7, 6.8, 7.6], "spread": [0.7, 0.5, 0.5, 0.4]}}, "log10_rate_per_site_per_second_if_it_were_the_only_reaction": {"r²SCAN+rVV10": [4.1, 4.3, 4.2, 4.2], "rev-vdW-DF2": [4.2, 4.3, 4.2, 4.2], "optB88-vdW": [3.8, 4.2, 4.2, 4.2], "spread": [0.4, 0.1, 0.0, 0.0]}}]}, "run_times": ["placing of the adsorbate's starts, by geometry alone: 3 s on 4 vCPUs (AMD EPYC).", "relaxations with a learned potential, and not DFT, 2 runs (81 atoms): 2 to 32 s each on one shared H100.", "anneals by molecular dynamics, and relaxations with a learned potential, and not DFT, 3 runs (81 atoms): 40 to 63 s each on one shared H100.", "search for poses with the learned potential PET-MAD-S 1.6.0 and D3 (81 atoms): 1,502 s on 16 vCPUs (AMD EPYC).", "r²SCAN+rVV10 relaxation, with the learned potential PET-MAD choosing the steps, 9 runs (64 to 81 atoms): 103 to 584 s each on 16 vCPUs (AMD EPYC, Intel Xeon).", "r²SCAN+rVV10 single point, with a search for lower electronic states, 10 runs (64 to 81 atoms): 741 to 2,337 s each on 16 vCPUs (AMD EPYC, Intel Xeon).", "r²SCAN+rVV10 relaxation of a molecule in the DFT code, with the learned potential PET-MAD choosing the steps (17 atoms): 29 s on 8 vCPUs (AMD EPYC).", "r²SCAN+rVV10 single point of a molecule in the DFT code, with a search for lower electronic states (17 atoms): 55 s on 8 vCPUs (AMD EPYC).", "search for the step's paths with the learned potential PET-MAD and D3(BJ), 2 runs (81 atoms): 2,108 to 2,961 s each on 16 vCPUs (AMD EPYC).", "r²SCAN+rVV10 search for saddles and their ends in the DFT code, with the learned potential PET-MAD choosing the steps, 2 runs (81 atoms): 1,825 to 7,232 s each on 32 vCPUs (AMD EPYC, Intel Xeon).", "rev-vdW-DF2 single point of a molecule in the DFT code, with a search for lower electronic states (17 atoms): 54 s on 8 vCPUs (AMD EPYC).", "optB88-vdW single point of a molecule in the DFT code, with a search for lower electronic states (17 atoms): 43 s on 8 vCPUs (AMD EPYC).", "RPBE single point of a molecule in the DFT code, with a search for lower electronic states (17 atoms): 34 s on 8 vCPUs (AMD EPYC).", "rev-vdW-DF2 single point, with a search for lower electronic states, 2 runs (64 to 81 atoms): 224 to 649 s each on 16 vCPUs (AMD EPYC, Intel Xeon).", "optB88-vdW single point, with a search for lower electronic states, 2 runs (64 to 81 atoms): 247 to 374 s each on 16 vCPUs (AMD EPYC).", "RPBE single point, with a search for lower electronic states, 2 runs (64 to 81 atoms): 226 to 806 s each on 16 vCPUs (AMD EPYC, Intel Xeon).", "rev-vdW-DF2 single points on 3 structures in the DFT code, with a search for lower electronic states, 2 runs (81 atoms): 921 to 1,978 s each on 16 vCPUs (AMD EPYC, Intel Xeon).", "optB88-vdW single points on 3 structures in the DFT code, with a search for lower electronic states, 2 runs (81 atoms): 1,504 to 2,124 s each on 16 vCPUs (Intel Xeon).", "RPBE single points on 3 structures in the DFT code, with a search for lower electronic states, 2 runs (81 atoms): 1,282 to 2,025 s each on 16 vCPUs (Intel Xeon).", "r²SCAN+rVV10 force constants by finite differences in the DFT code, 6 runs (81 atoms): 2,221 to 6,845 s each on 16 vCPUs (AMD EPYC, Intel Xeon).", "r²SCAN+rVV10 force constants by finite differences in the DFT code (17 atoms): 1,446 s on 8 vCPUs (Intel Xeon)."]}